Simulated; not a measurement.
{"formula": "Sc2RuSi2", "space_group": "P4/mbm", "property": "relaxed structure and formation energy", "method": {"name": "r²SCAN", "program": "dft", "known_error": "On alloys and other crystals with few anions or none in our tests, it missed measured formation enthalpies by 0.05 eV per atom and volumes by 1.5% on average. Its competing phases and elements may have used any of our builds. Put on one zero, their energies agreed within 0.13 meV per atom in nine of ten, but about one magnetic run in fifty ended in another state."}, "notes": ["A learned potential took the relaxation's first steps, and DFT finished it. No distortion of lower symmetry was looked for, except any that an order of spins or orbitals brings, so the crystal may be unstable against one.", "The hull is built from a list of measured and predicted phases of these elements, in the same method. Most of those were relaxed by a learned potential and then loosely by DFT, which in a few left the potential's cell as it was.", "In our tests the cohesive energies of 22 transition metals missed by 0.4 eV per atom on average, and a compound carries its elements' errors in proportion.", "The states at the Fermi level are averaged over about 0.1 eV.", "The formation energy is relative to hcp Sc (ferromagnetic in r²SCAN, unlike the real metal; the moments lower that metal by about 40 meV per Sc atom), hcp Ru and diamond Si."], "structure": {"cell": {"a": 6.411, "c": 4.012}, "sites": [["Sc", "4g", 0.1734, 0.6734, 0], ["Ru", "2b", 0, 0, 0.5], ["Si", "4h", 0.3676, 0.8676, 0.5]], "relaxed_in": "r²SCAN", "before_relaxation": {"source": "a calculated one from the Alexandria database", "space_group": "P4/mbm", "cell": {"a": 6.42, "c": 4.031}, "sites": [["Sc", "4g", 0.1738, 0.6738, 0], ["Ru", "2b", 0, 0, 0.5], ["Si", "4h", 0.3677, 0.8677, 0.5]]}}, "values": {"formation_energy_eV_per_atom": -0.904, "energy_above_hull_meV_per_atom": 31, "cohesive_energy_eV_per_atom": 5.64, "band_gap_eV": 0.0, "states_at_fermi_level_per_eV_per_atom": 0.46, "unenhanced_sommerfeld_coefficient_mJ_per_K2_per_mol_of_atoms": 1.08, "density_g_per_cm3": 4.98, "volume_Å3_per_atom": 16.49, "magnetic_order": "none", "dimensions_of_bonding": 3, "is_polar": false, "nearest_neighbours_Å": {"Si–Si": 2.4, "Ru–Si": 2.5, "Sc–Si": 2.67}, "neighbours": {"Sc": "6 Si (2 at 2.67 and 4 at 2.82 Å), 4 Ru at 3.11 Å and 5 Sc (1 at 3.14 and 4 at 3.35 Å)", "Ru": "4 Si at 2.50 Å and 8 Sc at 3.11 Å [cuboctahedron]", "Si": "1 Si at 2.40 Å, 2 Ru at 2.50 Å and 6 Sc (2 at 2.67 and 4 at 2.82 Å)"}, "lowest_mixture_of_other_formulas": [{"formula": "Sc3RuSi3", "space_group": "Pnma", "share_of_atoms": 0.7, "formation_energy_eV_per_atom": -0.921, "structure_is_from": "the Materials Project"}, {"formula": "ScRuSi", "space_group": "P-62m", "share_of_atoms": 0.3, "formation_energy_eV_per_atom": -0.969, "structure_is_from": "the Materials Project"}], "energy_above_that_mixture_meV_per_atom": 31}, "notes_on_the_results": {"notes": ["Another structure of this formula, one from the Materials Project in space group C2/m, lies 29 meV per atom below the crystal. That structure has a formation energy of −0.933 eV per atom and 17.2 Å³ per atom, and is listed with 10 atoms in its primitive cell. On its own mesh of k-points, that structure's gap is zero in r²SCAN. The Materials Project or the COD lists a sample in that space group.", "No lower state came from starting with parallel or opposed spins."]}, "run_times": {"relaxation_and_ground_state": ["The learned potential PET-MAD, first guess at the structure, which DFT may not use (10 atoms): 16 s on 4 vCPUs (AMD EPYC).", "r²SCAN single point, 9 runs: from 7 s (10 atoms, 192 k-points, light settings) to 33 s (20 atoms, 96 k-points, spin-polarised, light settings) on 4 vCPUs (AMD EPYC), summing to 2.6 min.", "r²SCAN single point, 2 runs (20 atoms, 96 k-points, spin-polarised, light settings): 12 to 17 s each on 16 vCPUs (AMD EPYC).", "r²SCAN relaxation (10 atoms, 216 k-points, 5 steps): 17 s on 4 vCPUs (AMD EPYC).", "r²SCAN single point with band energies (10 atoms, 252 k-points, bands at 153 k-points): 7 s on 16 vCPUs (AMD EPYC).", "Together these used 22 vCPU-minutes."]}}